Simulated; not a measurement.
{"formula": "Pt2InGa", "space_group": "Pmmn", "property": "relaxed structure and formation energy", "method": {"name": "r²SCAN", "program": "our DFT code", "known_error": "On alloys and other crystals with few anions or none in our tests, it missed measured formation enthalpies by 0.05 eV per atom and volumes by 1.5% on average. Its competing phases and elements may have used any of our builds. Put on one zero, their energies agreed within 0.13 meV per atom in nine of ten, but about one magnetic run in fifty ended in another state."}, "notes": ["A learned potential took the relaxation's first steps, and DFT finished it. No distortion of lower symmetry was looked for, except any that an order of spins or orbitals brings, so the crystal may be unstable against one.", "The values with spin–orbit coupling rest on a further run, with no atom moved. All the others leave it out. In our tests on six compounds, our DFT code and VASP differed by 0.01 eV per atom on average in the coupling's effect on the formation energy.", "The hull is built from a list of measured and predicted phases of these elements, in the same method. Most of those were relaxed by a learned potential and then loosely by DFT, which in a few left the potential's cell as it was.", "In our tests the cohesive energies of 22 transition metals missed by 0.4 eV per atom on average, and a compound carries its elements' errors in proportion.", "The states at the Fermi level are averaged over about 0.1 eV.", "The formation energy is relative to fcc Pt, tetragonal In and α-Ga."], "caution": "Some of these results are doubtful; see the notes after them.", "structure": {"origin_choice": 2, "cell": {"a": 3.954, "b": 5.567, "c": 6.676}, "sites": [["Pt", "4e", 0.25, 0.5007, 0.2183], ["In", "2a", 0.25, 0.25, 0.5775], ["Ga", "2b", 0.25, 0.75, 0.8972]], "relaxed_in": "r²SCAN", "before_relaxation": {"source": "a calculated one from the Open Quantum Materials Database", "space_group": "Pmmn", "origin_choice": 2, "cell": {"a": 3.993, "b": 5.604, "c": 6.773}, "sites": [["Pt", "4e", 0.25, 0.5009, 0.2189], ["In", "2a", 0.25, 0.25, 0.5764], ["Ga", "2b", 0.25, 0.75, 0.8984]]}}, "values": {"formation_energy_eV_per_atom": -0.683, "energy_above_hull_meV_per_atom": 0, "cohesive_energy_eV_per_atom": 4.83, "band_gap_eV": 0.0, "states_at_fermi_level_per_eV_per_atom": 0.27, "unenhanced_sommerfeld_coefficient_mJ_per_K2_per_mol_of_atoms": 0.64, "density_g_per_cm3": 12.99, "volume_Å3_per_atom": 18.37, "magnetic_order": "none", "formation_energy_with_spin_orbit_eV_per_atom": -0.647, "band_gap_with_spin_orbit_eV": 0.0, "states_at_fermi_level_with_spin_orbit_per_eV_per_atom": 0.28, "dimensions_of_bonding": 3, "is_polar": false, "nearest_neighbours_Å": {"Pt–Ga": 2.54, "Pt–In": 2.77}, "neighbours": {"Pt": "3 Ga (2 at 2.54 and 1 at 2.55 Å), 3 In at 2.77 Å and 2 Pt at 2.78 and 2.79 Å", "In": "6 Pt at 2.77 Å", "Ga": "6 Pt (4 at 2.54 and 2 at 2.55 Å) [distorted trigonal prism]"}, "shortest_distances_of_other_pairs_Å": {"In–Ga": 3.51, "In–In": 3.57, "Ga–Ga": 3.68}, "lowest_mixture_of_other_formulas": [{"formula": "PtGa", "space_group": "P6_3/mmc", "share_of_atoms": 0.5, "formation_energy_eV_per_atom": -0.708, "structure_is_from": "Alexandria"}, {"formula": "PtIn", "space_group": "P6_3/mmc", "share_of_atoms": 0.5, "formation_energy_eV_per_atom": -0.626, "structure_is_from": "OQMD"}], "energy_above_that_mixture_meV_per_atom": -16}, "notes_on_the_results": {"notes": ["In a separate calculation of its elastic constants at 0 K, a strain lowered the structure's energy, so it came out mechanically unstable. These values are for it undistorted.", "Another structure of this formula, one built by analogy with a form of Pt₂InGe, in space group P2_1/m, lies 2 meV per atom below the crystal, which counts as a tie, and has nearly the same volume.", "The relaxed crystal is itself among the listed phases, one from OQMD.", "No lower state came from starting with parallel spins."]}, "run_times": {"relaxation_and_ground_state": ["The learned potential PET-MAD, first guess at the structure, which DFT may not use (8 atoms): 11 s on 4 vCPUs (Intel Xeon).", "Our DFT code, r²SCAN single point, 5 runs (8 atoms): from 6 s (210 k-points, light settings) to 27 s (600 k-points) on 4 vCPUs, summing to 78 s.", "Our DFT code, r²SCAN relaxation (8 atoms, 280 k-points, 5 steps): 7 s on 16 vCPUs (AMD EPYC).", "Our DFT code, r²SCAN single point with band energies (8 atoms, 280 k-points, bands at 256 k-points): 13 s on 16 vCPUs (AMD EPYC).", "Our DFT code, r²SCAN single point with density of states (8 atoms, 180 k-points, 1,440-point k-mesh for the density of states): 12 s on 4 vCPUs (Intel Xeon 6975P-C).", "Our DFT code, r²SCAN+SOC single point with density of states (8 atoms, 180 k-points, 1,440-point k-mesh for the density of states): 21 s on 16 vCPUs (AMD EPYC).", "Together these used 18 vCPU-minutes."]}}